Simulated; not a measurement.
{"formula": "ZnSiN2", "space_group": "Pna2_1", "property": "the gap in a hybrid that is tuned to an exact condition in this crystal", "method": {"name": "an optimally tuned hybrid, starting from the crystal as relaxed in r²SCAN", "program": "Our DFT code; Quantum ESPRESSO 7.5 and the patched development version 8.0dev_s227 for the tuning; Wannier90 4.0.3", "run_in": "an optimally tuned hybrid with spin–orbit coupling", "in_general": "It is a PBE-based variant of Wing et al.'s hybrid (arXiv:2012.03278). Exact exchange has a share 1/ε∞ at long range. At short range it is tuned until removing an electron from a valence Wannier function costs its level's depth. Elements beyond Ni bring spin–orbit coupling. On 16 simple solids' measured cells, ours missed measured gaps by 0.13 eV on average, 0.4 at worst, allowing for omitted zero-point motion. Quantum ESPRESSO gives the energies, Wannier90 the function, pydefect the images' term and our DFT code the bands. Our own scripts find the share and the function's level and spread, and take spin–orbit coupling and off-mesh edges from a simpler hybrid.", "caveats": ["With r²SCAN's permittivity in place of a hybrid's, this version's gaps lay 0.1 eV under the published method's on average in 16 solids, and 0.3 eV under at most."]}, "notes": ["The crystal as relaxed in r²SCAN was calculated, with no atom moved, in a hybrid based on PBE whose share of exact exchange changes smoothly with the distance between electrons, from one value to another, and is half-way at 1.3 Å. That distance, set by a range parameter of 0.2 per bohr, is held fixed. Quantum ESPRESSO and Wannier90 tuned the share, and our DFT code gave the bands."], "values": {"band_gap_by_the_optimally_tuned_hybrid_in_eV": 5.44, "excess_of_the_least_direct_gap_over_the_band_gap_by_the_optimally_tuned_hybrid_in_eV": 0.31, "tuned_share_of_exact_exchange_at_short_range_in_%": 25.9, "spread_of_the_Wannier_function_that_it's_tuned_on_in_Å²": 1.35}, "structure": {"cell": {"a": 5.235, "b": 6.254, "c": 5.022}, "sites": [["Zn", "4a", 0.0836, 0.1245, 0], ["Si", "4a", 0.0727, 0.6251, 0.001], ["N", "4a", 0.0555, 0.5988, 0.3469], ["N", "4a", 0.1077, 0.1519, 0.4055]], "relaxed_in": "r²SCAN", "starting_structure": "a calculated one from the Materials Project"}, "notes_on_the_results": {"notes": ["At long range the share is 20.9%, the inverse of the electronic permittivity, which by perturbation theory in r²SCAN is 4.79, the mean of the principal values 4.69, 4.82 and 4.87.", "The share at short range was tuned on a Wannier function of the topmost isolated valence bands (11 per formula unit). Of the functions nearest to N, which make up 91% of the levels near the valence top, it had the highest mean level in a first trial. Its centre is at N, and its spread is 1.35 Å².", "In exact theory, taking an electron out of the highest filled level costs just that level's depth. A solid's bands are too spread out to show whether a hybrid obeys this, so it is asked of the function. In a cell of 64 atoms, with 0.50 eV added for the hole's periodic images, taking the electron out cost 0.06 eV more than the depth at a share of 24%, and 0.07 eV less than the depth at a share of 28%. A straight line through those gives the tuned share, 25.9%. An error of a tenth in the images' term would move that by 1.5 points.", "Band gap in the tuned hybrid, with spin–orbit coupling: 5.44 eV, indirect, from the zone-boundary point k = (0, 0.5, 0.5) to Γ. The least direct gap is 5.75 eV, at Γ. Without the coupling the band gap is the same. Here k is in the reciprocal axes of the conventional cell."]}, "run_times": {"this_calculation": ["Our DFT code, r²SCAN DFPT permittivity and Born charges with their ground state (16 atoms, 72 k-points, further k-points of its own for the field's response): 11 s on 16 vCPUs (AMD EPYC).", "pydefect, image-charge correction: 2 s on 4 vCPUs (Intel Xeon).", "Our DFT code, PBE-based global hybrid single point with band energies (16 atoms, 36 k-points, bands at 8 k-points): 55 s on 16 vCPUs (AMD EPYC).", "Our DFT code, range-separated hybrid single point (16 atoms, 36 k-points): 24 s on 16 vCPUs (AMD EPYC).", "Our DFT code, r²SCAN+SOC single point with band energies (16 atoms, 36 k-points, with a search for the band edges over many further k-points): 7 s on 16 vCPUs (AMD EPYC).", "Our DFT code, PBE-based global hybrid+SOC single point with band energies (16 atoms, 36 k-points, bands at 1 k-point): 4.7 min on 16 vCPUs (AMD EPYC)."]}}